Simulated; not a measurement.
{"formula": "NaBa3Ru2O9", "space_group": "P6_3/mmc", "property": "magnetic ordering temperature, exchange couplings and magnons", "method": {"name": "r²SCAN linear response, with a classical Monte Carlo", "program": "The DFT code and UppASD 6.0.2"}, "notes": ["These values belong to the calculated collinear order, which may well not be the real one, and another order would have others.", "The spins are turned slightly, with all the electrons free to relax, and the energy is mapped on E = −Σ J e·e over pairs of unit vectors, so a positive J favours parallel spins.", "The Curie–Weiss temperature is much rougher than an ordering temperature, and can have the wrong sign where couplings compete.", "A coupling's neighbours are the number of such pairs that an atom of its first site has, on average.", "An element's sites are numbered as they come in the structure.", "The remaining notes are on the crystal's structure and ground state.", "Without a U, r²SCAN can turn an insulating oxide or halide with moments into a metal.", "r²SCAN can give a metal moments that are too large, or that the real one lacks, and can choose the wrong order."], "caution": "Some of these results are doubtful; see the notes after them.", "structure": {"cell": {"a": 5.865, "c": 14.484}, "sites": [["Na", "2a", 0, 0, 0], ["Ba", "2b", 0, 0, 0.25], ["Ba", "4f", "1/3", "2/3", 0.0913], ["Ru", "4f", "1/3", "2/3", 0.6549], ["O", "6h", 0.5174, 0.0348, 0.25], ["O", "12k", 0.1774, 0.3548, 0.5899]], "relaxed_in": "r²SCAN", "starting_structure": "a measured one from the Crystallography Open Database"}, "values": {"neel_temperature_K": 137, "mean_field_temperature_K": 217, "curie_weiss_temperature_K": 75, "model_keeps_the_order": true, "magnon_bandwidth_meV": 70, "fastest_magnon_speed_km_per_s": 15, "slowest_magnon_speed_km_per_s": 8.6, "mean_spins_with_what_they_induce_μB": {"Ru": 2.42}, "chief_couplings": [{"pair": "Ru–Ru", "distance_Å": 2.75, "neighbours": 1, "spins": "parallel", "J_meV": 26.9}, {"pair": "Ru–Ru", "distance_Å": 5.62, "neighbours": 3, "spins": "opposed", "J_meV": -4.5}, {"pair": "Ru–Ru", "distance_Å": 5.86, "neighbours": 6, "spins": "parallel", "J_meV": 1.3}, {"pair": "Ru–Ru", "distance_Å": 6.48, "neighbours": 6, "spins": "parallel", "J_meV": 0.7}, {"pair": "Ru–Ru", "distance_Å": 7.99, "neighbours": 6, "spins": "opposed", "J_meV": -0.9}]}, "ground_state": {"method": "r²SCAN", "program": "dft", "energy_above_hull_meV_per_atom": 0, "magnetic_order": "antiferromagnetic"}, "notes_on_the_results": {"notes": ["An oxide or a halide without a gap is often a false metal, whose couplings can be far from the real crystal's.", "In this calculation it is a metal. The moment on O2 (0.23 μB) counts as induced, and not as a spin. Induced moments are by Hirshfeld's partitioning.", "All of one atom's couplings add up to: Ru +56.0 meV. In such a sum each counts as positive where it favours this order. The model fades them out between 12 and 24 Å, and each sum is of the faded ones, though the chief couplings are given whole. In the model, parallel spins lie 18 meV per spin above this order, with the structure held.", "In the model this order is stable against every small turn, so no spiral, canting or other order lies lower.", "The magnons are from linear spin-wave theory without anisotropy. The higher magnons would be broadened by the electrons' spin flips.", "The response is on a k-mesh of 324 points, with a smearing of 0.1 eV.", "A metal's distant couplings converge slowly. In our test on 142 metals of up to 16 atoms, by the force theorem, a k-mesh 1.5 times as fine, with the couplings faded out by 36 Å, changed the mean-field temperature by a median 1%. It changed those stiffnesses and magnon speeds that we would give as values by a median 3%, and one in ten by over 14%, and it reversed the order's stability against small turns in 9 of the metals.", "The remaining notes are on the crystal's structure and ground state.", "The Ru ions lie on a symmetry axis and, by a rough count from the net moment, may have their d level partly filled. Uniform strains that split it led to no clearly lower state, but no run started from a Jahn–Teller distortion that alternates from ion to ion. So r²SCAN could have missed a gap that needs such a distortion, or an order of the orbitals or charges.", "The ground state's Fermi level lies about 0.1 eV below a gap of about 0.9 eV, with 2 holes between them for every 30 atoms.", "The ground state leaves out spin–orbit coupling, which is strong on Ru, and can change or remove the moments, and with them the order and any gap."]}, "run_times": {"this_property": ["r²SCAN single point with exchange couplings (30 atoms, 324 k-points, spin-polarised): 8.5 min on 16 vCPUs (Intel Xeon).", "UppASD, classical Heisenberg Monte Carlo temperature scan with the model's ground state and spin waves (4 spins and 1,048 couplings per cell, supercells of some thousands of spins): 3.0 min on 2 vCPUs (AMD EPYC).", "Together these used 2.4 vCPU-hours."]}}